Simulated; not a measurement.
{"formula": "Rb2MoI2Br4", "space_group": "C2/m", "property": "magnetic ground state among collinear orders", "method": {"name": "r²SCAN+U+rVV10 (U = 2.7 eV on Mo)", "program": "dft", "known_error": "On oxides and halides with a U in our tests, it told rightly whether a magnet has a net moment or is an antiferromagnet in 158 of 184, missed measured ordered moments by 0.3 μB on average, and gave an order to 10 of 11 that really have none. Its competing phases and elements may have used any of our builds. Put on one zero, their energies agreed within 0.13 meV per atom in nine of ten, but about one magnetic run in fifty ended in another state."}, "notes": ["The moments are spins alone, and a site's is that within a sphere whose radius is about 0.4 of its atom's shortest bond. That holds only a third to three quarters of a 4d or 5d ion's spin.", "The values with spin–orbit coupling rest on a further run, with no atom moved and the spins started along c. All the others leave it out."], "caution": "Some of these results are doubtful; see the notes after them.", "values": {"magnetic_order": "antiferromagnetic", "kind_of_order_is_decided_in_this_method": true, "net_moment_μB_per_formula_unit": 0.0, "site_moments_μB": {"Mo": [1.59, -1.59]}, "with_spin_orbit": {"sizes_of_spin_moments_μB": {"Mo": 1.6}}, "without_it_on_the_same_k_points": {"sizes_of_spin_moments_μB": {"Mo": 1.59}}, "list_of_orders": [{"order": "the ground state's order (spins opposed in none of the Mo–Mo pairs at 7.45 Å, none at 7.48 Å and all at 7.73 Å)", "energy_meV_per_magnetic_atom": -4.6}, {"order": "spins opposed in all of the Mo–Mo pairs at 7.45 Å, none at 7.48 Å and half at 7.73 Å", "energy_meV_per_magnetic_atom": -2.5}, {"order": "spins opposed in none of the Mo–Mo pairs at 7.45 Å, all at 7.48 Å and none at 7.73 Å", "energy_meV_per_magnetic_atom": -2.5}, {"order": "spins opposed in all of the Mo–Mo pairs at 7.45 Å, all at 7.48 Å and half at 7.73 Å", "energy_meV_per_magnetic_atom": -2.5}, {"order": "parallel spins", "energy_meV_per_magnetic_atom": 0}]}, "structure": {"cell": {"a": 13.573, "b": 7.45, "c": 7.481, "beta": 123.58}, "sites": [["Rb", "4i", 0.2491, 0, 0.7709], ["Mo", "2a", 0, 0, 0], ["I", "4i", 0.2475, 0, 0.277], ["Br", "8j", 0.0123, 0.2411, 0.7724]], "relaxed_in": "r²SCAN+U+rVV10 (U = 2.7 eV on Mo)", "starting_structure": "a calculated one, made by putting other elements into a structure from the Materials Project or the Crystallography Open Database and relaxing it with the learned potential PET-OMat"}, "ground_state": {"method": "r²SCAN+U+rVV10", "program": "dft", "energy_above_hull_meV_per_atom": 74}, "notes_on_the_results": {"notes": ["By their coarse meshes of k-points, the list's energies can be several meV off.", "Spins are parallel out to 7.48 Å, and opposed in all of the Mo–Mo pairs at 7.74 Å and in none at 10.56 Å. The spins form alternating (100) layers, 5.7 Å apart. With its spins parallel, the net moment is 2.00 μB per formula unit, which counts the spin outside the spheres too.", "This is the lowest state found from seven collinear starts. The list's distances and energies, per Mo, are from rougher runs with fewer k-points, on the structure relaxed from parallel spins. With the two compared states relaxed and with the full k-points, this state lies 4.6 meV per Mo below parallel spins. The list leaves out further states, from −2.1 up.", "The electrons with a U may settle in several states, and this is the lowest that a search found in this cell.", "The gap in r²SCAN+U+rVV10 may be too narrow, but a U on Mo or W can also open a gap in a crystal that is really a metal."]}}